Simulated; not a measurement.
{"material": "amorphous Ta₀.₇Ti₀.₃O₂.₃₅ on GaN", "family": "amorphous insulators on GaN and silicon carbide", "design": {"channel": "GaN", "host": "Ta", "guest": "Ti", "share": 0.3, "nitrogen": 0}, "what": "one cell of amorphous Ta₀.₇Ti₀.₃O₂.₃₅", "formula": "Ta20Ti9O68", "method": "Quenched from the melt with the learned potential PET-MAD, which also gave the vibrations, and relaxed with its cell in r²SCAN (our DFT code). The gap with vibrations is from one snapshot, so its difference from the gap at rest is noisy. A gap is at Γ. It passes over one filled level for every 20 anions, and up to as many empty ones that are spread over fewer than ten atoms. The optical permittivity is from r²SCAN in VASP.", "check_against_measurements": {"summary": "Barriers for holes were compared with 18 photoemission values from three groups, mostly of simple oxides on GaN. A change of insulator within one group's values was 0.63 eV off, against 1.03 eV for predicting no change, but among the metal oxides alone it was hardly better than predicting no change. Barriers for electrons failed the same check (1.6 eV off, no better than no change), and oxynitrides, the interface's own dipole and the other properties are unchecked.", "properties": {"barrier for holes": {"bar": "missed, with an error in a change of 0.63 eV, where 0.5 was allowed and predicting no change gives 1.03", "least_change_taken_as_resolved": "0.65 eV"}}, "failed": {"barrier for electrons": "an error in a change of 1.63 eV, against a bar of 0.50 and 1.60 for predicting no change"}}, "known_limit": "Against 12 measured cases on GaN and SiC, ten of this method's conduction edges were within about 0.8 eV, as often high as low. MgO's was about 3 eV too low, and that of an oxide of Al and Ti 1.5 eV too high. So a change in the barrier for electrons between insulators was no better than predicting none.", "caveats": ["By our own rule, a cell is partly crystallised if its cations' strongest Bragg peak is over half a perfect crystal's. Glassy ones have 0.15 to 0.4 of it, and some lie between.", "The hybrid's gaps of these glasses can miss those of real films by about 2 eV either way. Silica's is 9.9 eV against a measured 8.9 (Afanas'ev and Stesmans, 2000), and MgO's barriers on GaN are 2.3 eV for holes and 0.1 for electrons, against a measured 1.2 and 2.8 (Supardan and colleagues, 2019)."], "quench_ps": 14.1, "partly_crystallised": false, "density_g_cm3": 5.82, "optical_permittivity_zz": 4.142, "gap_ev": {"r2scan": 3.723, "hse06": 4.795, "dielectric_dependent_pbe0": 5.479, "dielectric_dependent_pbe0_with_vibrations": 5.437}, "cations": {"Ta": {"anions_around": 5.55, "median_bond_angstrom": 1.956}, "Ti": {"anions_around": 5.0, "median_bond_angstrom": 1.879}}, "largest_force_left_ev_angstrom": 0.041, "structure_from_learned_potential": {"lattice_angstrom": [[11.384, 0.0, 0.0], [0.0, 11.384, 0.0], [0.0, 0.0, 11.384]], "sites_fractional": [["O", 0.3262, 0.348, 0.6352], ["O", 0.5026, 0.0847, 0.3516], ["O", 0.1251, 0.5339, 0.3932], ["O", 0.0603, 0.8468, 0.7193], ["Ta", 0.8008, 0.0304, 0.4355], ["O", 0.5454, 0.7278, 0.3718], ["O", 0.1367, 0.1795, 0.2581], ["Ta", 0.2155, 0.5635, 0.2471], ["Ta", 0.0984, 0.8528, 0.8821], ["O", 0.7923, 0.2194, 0.1861], ["O", 0.4449, 0.1306, 0.5756], ["Ta", 0.0208, 0.1608, 0.9409], ["O", 0.5129, 0.6026, 0.6602], ["O", 0.5356, 0.8118, 0.5908], ["O", 0.3333, 0.3197, 0.0089], ["Ta", 0.4091, 0.2246, 0.7056], ["O", 0.4955, 0.4111, 0.1566], ["O", 0.9069, 0.4944, 0.014], ["Ta", 0.1127, 0.1404, 0.4191], ["O", 0.5659, 0.3124, 0.5873], ["O", 0.1178, 0.4738, 0.8942], ["O", 0.7097, 0.6267, 0.9538], ["Ti", 0.6689, 0.3198, 0.1731], ["O", 0.6819, 0.9531, 0.7485], ["Ti", 0.7979, 0.5874, 0.089], ["Ta", 0.4676, 0.4338, 0.3237], ["O", 0.0901, 0.0697, 0.5829], ["O", 0.217, 0.399, 0.2071], ["Ta", 0.2167, 0.2534, 0.1296], ["O", 0.7323, 0.7083, 0.1969], ["O", 0.5821, 0.3079, 0.3369], ["O", 0.8907, 0.9424, 0.122], ["O", 0.2778, 0.1605, 0.7819], ["Ta", 0.766, 0.068, 0.1124], ["Ta", 0.2297, 0.4328, 0.5252], ["Ti", 0.0443, 0.4137, 0.7759], ["O", 0.1668, 0.5958, 0.0954], ["O", 0.8695, 0.1409, 0.9944], ["Ta", 0.4633, 0.0407, 0.1902], ["O", 0.6473, 0.0291, 0.5348], ["O", 0.0681, 0.275, 0.0513], ["Ti", 0.6038, 0.4682, 0.6021], ["Ti", 0.5856, 0.9515, 0.8694], ["Ta", 0.3208, 0.0423, 0.9008], ["Ti", 0.0246, 0.9313, 0.5937], ["O", 0.0949, 0.935, 0.2723], ["O", 0.3448, 0.3649, 0.3981], ["O", 0.942, 0.7525, 0.3243], ["O", 0.7436, 0.186, 0.44], ["O", 0.0235, 0.9988, 0.8876], ["O", 0.5312, 0.5241, 0.4521], ["O", 0.5494, 0.7899, 0.8576], ["O", 0.1979, 0.1114, 0.9959], ["O", 0.7343, 0.4651, 0.1769], ["O", 0.1681, 0.726, 0.2927], ["Ti", 0.0439, 0.6934, 0.4229], ["Ta", 0.6007, 0.6339, 0.8308], ["O", 0.0156, 0.2542, 0.8081], ["O", 0.3757, 0.5766, 0.2724], ["Ti", 0.0383, 0.5826, 0.995], ["O", 0.2605, 0.896, 0.857], ["O", 0.0322, 0.7003, 0.8864], ["O", 0.9433, 0.6838, 0.1071], ["O", 0.7338, 0.8497, 0.4452], ["O", 0.3541, 0.1649, 0.1795], ["O", 0.6835, 0.5032, 0.7439], ["O", 0.3364, 0.7942, 0.4616], ["O", 0.4706, 0.0628, 0.8111], ["O", 0.1378, 0.2902, 0.4753], ["O", 0.4271, 0.0009, 0.0195], ["O", 0.1001, 0.8345, 0.4831], ["O", 0.2447, 0.0368, 0.4222], ["O", 0.5634, 0.8954, 0.1891], ["O", 0.9128, 0.5012, 0.7543], ["O", 0.9529, 0.0861, 0.3982], ["O", 0.345, 0.9185, 0.2374], ["Ta", 0.5741, 0.1722, 0.4705], ["Ta", 0.9996, 0.8365, 0.1772], ["O", 0.4891, 0.3095, 0.8251], ["O", 0.7372, 0.7222, 0.6947], ["O", 0.7502, 0.9859, 0.2783], ["Ta", 0.4537, 0.6863, 0.5079], ["O", 0.8647, 0.9546, 0.5788], ["Ta", 0.4824, 0.3824, 0.9783], ["Ta", 0.8294, 0.5914, 0.6466], ["O", 0.1095, 0.8435, 0.052], ["Ta", 0.2398, 0.8852, 0.3536], ["O", 0.3182, 0.5735, 0.5287], ["O", 0.6855, 0.991, 0.9862], ["O", 0.7475, 0.5048, 0.5332], ["O", 0.4908, 0.5382, 0.914], ["Ta", 0.6598, 0.8148, 0.291], ["O", 0.9483, 0.6504, 0.5504], ["O", 0.6024, 0.1271, 0.1446], ["O", 0.1187, 0.4594, 0.6422], ["Ti", 0.6785, 0.8727, 0.6087], ["O", 0.6302, 0.3172, 0.0127]]}, "structure_after_r2scan": {"lattice_angstrom": [[11.641, -0.118, -0.118], [-0.118, 11.019, -0.019], [-0.118, -0.019, 11.43]], "sites_fractional": [["O", 0.3505, 0.3484, 0.6115], ["O", 0.5083, 0.0779, 0.3435], ["O", 0.1258, 0.5106, 0.3995], ["O", 0.0481, 0.8345, 0.7238], ["Ta", 0.8019, 0.0289, 0.4277], ["O", 0.5385, 0.7301, 0.3733], ["O", 0.1272, 0.1853, 0.2789], ["Ta", 0.2203, 0.5387, 0.2616], ["Ta", 0.1067, 0.8593, 0.881], ["O", 0.7878, 0.2287, 0.1784], ["O", 0.4594, 0.1232, 0.5663], ["Ta", 0.9972, 0.156, 0.9404], ["O", 0.5062, 0.5984, 0.668], ["O", 0.5614, 0.8073, 0.596], ["O", 0.3707, 0.2491, 0.9765], ["Ta", 0.4297, 0.2226, 0.6947], ["O", 0.4881, 0.3972, 0.1464], ["O", 0.8951, 0.4961, 0.0245], ["Ta", 0.1128, 0.1342, 0.4422], ["O", 0.5827, 0.3089, 0.5833], ["O", 0.1043, 0.4594, 0.9233], ["O", 0.696, 0.628, 0.9551], ["Ti", 0.6604, 0.3215, 0.1719], ["O", 0.6738, 0.9624, 0.7581], ["Ti", 0.7872, 0.5958, 0.0836], ["Ta", 0.462, 0.4437, 0.3139], ["O", 0.0871, 0.0612, 0.5973], ["O", 0.2291, 0.391, 0.1622], ["Ta", 0.1926, 0.2278, 0.1402], ["O", 0.735, 0.712, 0.2035], ["O", 0.5722, 0.3123, 0.3346], ["O", 0.9028, 0.9744, 0.1273], ["O", 0.2895, 0.1719, 0.7631], ["Ta", 0.7598, 0.0734, 0.107], ["Ta", 0.2341, 0.4388, 0.5384], ["Ti", 0.0489, 0.4174, 0.7867], ["O", 0.1227, 0.5932, 0.1425], ["O", 0.8422, 0.1437, 0.9747], ["Ta", 0.4606, 0.0332, 0.182], ["O", 0.6621, 0.037, 0.5356], ["O", 0.038, 0.2492, 0.0736], ["Ti", 0.6049, 0.4721, 0.602], ["Ti", 0.5727, 0.9547, 0.8747], ["Ta", 0.3245, 0.0837, 0.9062], ["Ti", 0.0166, 0.918, 0.5964], ["O", 0.107, 0.921, 0.2727], ["O", 0.3224, 0.3936, 0.3714], ["O", 0.9661, 0.7323, 0.3035], ["O", 0.7458, 0.1877, 0.4171], ["O", 0.0059, 0.9921, 0.8875], ["O", 0.5199, 0.5225, 0.4556], ["O", 0.5382, 0.7881, 0.8535], ["O", 0.1812, 0.1211, 0.9884], ["O", 0.7168, 0.4736, 0.1764], ["O", 0.2009, 0.7069, 0.3289], ["Ti", 0.0526, 0.6807, 0.419], ["Ta", 0.5805, 0.6267, 0.8345], ["O", 0.0097, 0.2544, 0.8095], ["O", 0.3791, 0.5793, 0.2467], ["Ti", 0.0296, 0.5829, 0.0105], ["O", 0.2536, 0.9289, 0.8572], ["O", 0.0766, 0.6909, 0.8969], ["O", 0.9236, 0.7104, 0.0769], ["O", 0.7353, 0.8529, 0.4379], ["O", 0.3332, 0.1426, 0.1766], ["O", 0.6884, 0.5239, 0.742], ["O", 0.3505, 0.8172, 0.4857], ["O", 0.4754, 0.0796, 0.811], ["O", 0.142, 0.2872, 0.4991], ["O", 0.4323, 0.0003, 0.0091], ["O", 0.0987, 0.8293, 0.4862], ["O", 0.2439, 0.0401, 0.432], ["O", 0.5543, 0.8876, 0.1829], ["O", 0.922, 0.5051, 0.7534], ["O", 0.9576, 0.0722, 0.4042], ["O", 0.3477, 0.9098, 0.2464], ["Ta", 0.5819, 0.1719, 0.4605], ["Ta", 0.9977, 0.847, 0.1675], ["O", 0.5065, 0.3296, 0.8042], ["O", 0.7783, 0.7452, 0.683], ["O", 0.7459, 0.9847, 0.2685], ["Ta", 0.4584, 0.6977, 0.5151], ["O", 0.8616, 0.9564, 0.5811], ["Ta", 0.4895, 0.3665, 0.9718], ["Ta", 0.8356, 0.5954, 0.6441], ["O", 0.1078, 0.8592, 0.0521], ["Ta", 0.2472, 0.8796, 0.3627], ["O", 0.3175, 0.5863, 0.5288], ["O", 0.6753, 0.9772, 0.993], ["O", 0.7403, 0.5135, 0.5318], ["O", 0.4758, 0.5351, 0.9206], ["Ta", 0.654, 0.8161, 0.2902], ["O", 0.9527, 0.6365, 0.5394], ["O", 0.5961, 0.1319, 0.1417], ["O", 0.1467, 0.4654, 0.6696], ["Ti", 0.6988, 0.8853, 0.622], ["O", 0.6367, 0.319, 0.0043]]}, "run_times": ["r²SCAN and HSE06 on the channel's crystal in our DFT code (4 atoms): 11 s on 16 vCPUs (Intel Xeon).", "melt, quench and vibrations of the glass with PET-MAD, 6 runs (97 atoms): 1,392 to 2,177 s each on 4 vCPUs (AMD EPYC).", "r²SCAN relaxation of the glass in our DFT code, 6 runs (97 atoms): 193 to 1,051 s each on 16 vCPUs (AMD EPYC, Intel Xeon).", "levels of the glass in our DFT code, once with HSE06 and twice with dielectric-dependent PBE0, 6 runs (97 atoms): 262 to 552 s each on 16 vCPUs (AMD EPYC, Intel Xeon).", "melt and quench of the insulator on the channel with PET-MAD, 10 runs (281 atoms): 668 to 3,805 s each on 16 vCPUs (AMD EPYC, Intel Xeon).", "r²SCAN relaxation of the stack in our DFT code, 10 runs (371 atoms): 432 to 1,007 s each on 16 vCPUs (AMD EPYC, Intel Xeon)."]}